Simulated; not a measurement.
{"formula": "SrAg2V4O12", "space_group": "P4/nbm", "property": "Seebeck coefficient against doping and temperature", "of": {"carriers": "holes"}, "method": {"name": "Boltzmann equation at a constant relaxation time, on HSE06's bands with spin–orbit coupling, as our own script fitted them to its levels and r²SCAN's", "program": "The DFT code and BoltzTraP2 26.3.1", "known_error": "In our only tests with gaps over 1 eV in r²SCAN, on three oxides and TiCoSb, whose gaps reach 2.2 eV, it fell short of all 14 measured coefficients, typically by a third. Our checks add no k-points between the lines that a note describes, so a value can occasionally be off by several times what they show, above all where many bands cross near an edge, as in a supercell."}, "notes": ["Each mass is that of one parabolic band with as many holes and the same conductivity or Seebeck coefficient.", "The values without an axis are for grains of all orientations side by side.", "While one sign of carrier conducts, the coefficient depends on how the relaxation time changes with energy, and not on its length. The second set of values has scattering in proportion to the density of states, which in doped crystals missed measurements by more, nearly always falling short, and sometimes had the wrong sign.", "Doping only moves the Fermi level in the static crystal's bands, which is crude at 10²¹ per cm³. Phonon drag and polarons are left out, and whether the crystal can be so doped or so heated isn't calculated.", "The remaining notes are on the crystal's structure and ground state.", "r²SCAN puts Cu's and Ag's filled d levels too high, so such a compound's gap is typically 0.8 to 1.5 eV too narrow, and can close."], "caution": "Some of these results are doubtful; see the notes after them.", "structure": {"origin_choice": 2, "cell": {"a": 10.543, "c": 4.976}, "sites": [["Ag", "4e", 0, 0, 0], ["Sr", "2a", 0.25, 0.25, 0], ["V", "8l", 0.5332, 0.25, 0.5], ["O", "8m", 0.1336, 0.8664, 0.3458], ["O", "16n", 0.0529, 0.1796, 0.2652]], "relaxed_in": "r²SCAN", "starting_structure": "a calculated one from the Materials Project"}, "values": {"net_doping_per_cm3": [1e+18, 1e+19, 1e+20, 1e+21], "seebeck_coefficient_microvolt_per_K": {"300 K": [723, 525, 328, 144], "600 K": [786, 588, 389, 190], "900 K": [808, 610, 411, 210]}, "seebeck_coefficient_with_scattering_by_density_of_states_microvolt_per_K": {"300 K": [646, 448, 252, 75], "600 K": [742, 544, 346, 152], "900 K": [787, 588, 390, 194]}, "seebeck_coefficient_by_axis_microvolt_per_K": {"a": {"300 K": [727, 529, 332, 150], "600 K": [790, 591, 393, 194], "900 K": [810, 611, 412, 211]}, "c": {"300 K": [717, 519, 322, 134], "600 K": [779, 581, 382, 183], "900 K": [806, 607, 409, 208]}}, "conductivity_over_relaxation_time_1e18_per_ohm_m_s": {"300 K": [0.0028, 0.028, 0.27, 2.1], "600 K": [0.0014, 0.014, 0.14, 1.2], "900 K": [0.00092, 0.0092, 0.091, 0.83]}, "conductivity_over_relaxation_time_by_axis_1e18_per_ohm_m_s": {"a": {"300 K": [0.0026, 0.026, 0.25, 2.0], "600 K": [0.0013, 0.013, 0.13, 1.2], "900 K": [0.0009, 0.009, 0.09, 0.82]}, "c": {"300 K": [0.0031, 0.031, 0.3, 2.3], "600 K": [0.0015, 0.015, 0.14, 1.3], "900 K": [0.00096, 0.0096, 0.095, 0.86]}}, "fermi_level_below_the_valence_band_top_eV": {"300 K": [-0.16, -0.1, -0.04, 0.03], "600 K": [-0.39, -0.27, -0.15, -0.03], "900 K": [-0.63, -0.45, -0.27, -0.08]}, "conductivity_mass_in_electron_masses": {"300 K": [10, 10, 10, 14], "600 K": [20, 20, 21, 24], "900 K": [31, 31, 31, 34]}, "seebeck_mass_in_electron_masses": {"300 K": [5.9, 5.9, 5.9, 5.7], "600 K": [4.8, 4.8, 4.8, 4.4], "900 K": [3.8, 3.8, 3.8, 3.5]}, "highest_power_factor_over_relaxation_time_1e10_W_per_m_K2_s": {"300 K": 4.6, "600 K": 4.3, "900 K": 3.7}, "doping_at_that_power_factor_per_cm3": {"300 K": 6e+20, "600 K": 9e+20, "900 K": 1e+21}, "seebeck_coefficient_at_that_power_factor_microvolt_per_K": {"300 K": 185, "600 K": 197, "900 K": 210}, "gap_of_these_bands_eV": 3.29}, "ground_state": {"method": "r²SCAN", "program": "dft", "energy_above_hull_meV_per_atom": 0, "magnetic_order": "none"}, "notes_on_the_results": {"notes": ["The holes are so heavy that they may hop rather than move in bands, which the calculation assumes.", "The bands are r²SCAN's, corrected by a fit to HSE06's own levels at 18 k-points. Near the edges the fit misses a point that is left out of it by about 4 meV, on average.", "The bands have a gap of 3.29 eV, against a gap of 2.15 eV in r²SCAN with spin–orbit coupling.", "Within 0.3 eV of their top, the valence bands have maxima at Z (one valley), at Γ (one valley, 0.02 eV lower), at Γ (one valley, shared by 2 bands, 0.06 eV lower), at a point near k = (0, 0, 0.24) (2 valleys, 0.18 eV lower) and further off at other points. Here k is in the reciprocal axes of the conventional cell. Valleys with a barrier of under 15 meV between them count as one. Where two bands cross, the interpolation can make the crossing look like a valley.", "The sums count the calculated bands' states within 1.2 eV of the band edges, with BoltzTraP2's limit on the Fermi function's argument (fd._FD_XMAX) set to 60. For the second set, our script finds the mean squared velocity at each energy in bins of 0.005 meV, on up to eight randomly shifted k-meshes.", "BoltzTraP2 interpolated the bands from 77 k-points that symmetry leaves distinct, and misses further points near the edges by about 1 meV. The crystal's lattice planes lie up to 10.5 Å apart, so each k-point near a band edge was put on a line of 12 across the zone, at right angles to those planes. As a check, the sums were repeated with lines of half as many, with other random shifts. That changes the given tables of Seebeck coefficients and conductivities by 5% or less, with a coefficient's size taken as at least 86 μV/K and at most 500.", "The highest power factor is sought among the dopings of 10¹⁷ to 10²¹ per cm³ that give the coefficient the carriers' own sign, and leave the Fermi level within 0.5 eV of the gap. At 900 K it is still rising at one of those limits."]}, "run_times": {"this_property": ["r²SCAN+SOC single point with band energies, 4 runs (38 atoms, 24 k-points): from 31 s (bands at 5 k-points) to 82 s (bands at 24 k-points) on 16 vCPUs, summing to 3.5 min.", "Gaussian-process model of a hybrid's correction to the bands, 3 runs: 1 to 2 s each on 4 vCPUs (AMD EPYC), summing to 4 s.", "HSE06+SOC single point with band energies, 3 runs (38 atoms, 8 k-points, light settings): from 3.0 min (bands at 4 k-points) to 5.2 min (bands at 5 k-points) on 32 vCPUs (Intel Xeon), summing to 12 min.", "r²SCAN+SOC single point with band energies, 2 runs (38 atoms, 24 k-points): 3.0 min (bands at 32 k-points) and 7.2 min (bands at 33 k-points) on 16 vCPUs (Intel Xeon).", "BoltzTraP2, band interpolation and Boltzmann transport, 2 runs (38 atoms, 28 bands): 14 s (77 irreducible k-points) and 17 s (40 irreducible k-points) on 4 vCPUs (AMD EPYC).", "BoltzTraP2, band interpolation and search for valleys (38 atoms, 28 bands, 18 irreducible k-points): 2 s on 4 vCPUs (AMD EPYC).", "Together these used 10 vCPU-hours."]}}